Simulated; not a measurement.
{"formula": "Mg3Cu2", "space_group": "P4/mbm", "property": "Bader charges", "method": {"name": "r²SCAN, with Bader's analysis of the density", "program": "our DFT code", "known_error": "In our tests on over 100 crystals, our DFT code's and VASP's mean charges of an element differed by 0.01 e in the median, and by about 0.3 e at most, in perchlorates, where our DFT code's match a calculation with all the electrons."}, "notes": ["Sites are numbered by element in the order of the structure's list, and are given only where an element's atoms differ by 0.05 e or more.", "A Bader charge is not an oxidation state: in a salt it's usually smaller, and in an alloy it also counts how the atoms share the space.", "Our own script averages the atoms' charges, and gives any maximum of the density on a bond between two like atoms of a non-metal or metalloid to those atoms.", "Electrons between the atoms, as in an electride, count as an atom's unless the density has a maximum there."], "structure": {"cell": {"a": 7.243, "c": 3.223}, "sites": [["Mg", "2a", 0, 0, 0], ["Mg", "4h", 0.1649, 0.6649, 0.5], ["Cu", "4g", 0.3733, 0.8733, 0]], "relaxed_in": "r²SCAN", "starting_structure": "a calculated one from the Alexandria database"}, "values": {"mean_charges_e": {"Mg": 1.44, "Cu": -2.16}, "charges_of_unlike_sites_e": {"Mg1": 1.29, "Mg2": 1.51}, "mean_basin_volumes_Å3": {"Mg": 7.4, "Cu": 31.1}}, "ground_state": {"method": "r²SCAN", "program": "our DFT code", "energy_above_hull_meV_per_atom": 54, "magnetic_order": "none"}, "run_times": {"this_property": ["Our DFT code, r²SCAN single point with Bader charges (10 atoms, 500 k-points): 24 s on 4 vCPUs (AMD EPYC)."]}}